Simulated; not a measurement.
{"formula": "Sr2YScSe4", "space_group": "P2/m", "property": "Bader charges", "method": {"name": "r²SCAN+rVV10, with Bader's analysis of the density", "program": "our DFT code", "known_error": "In our tests on over 100 crystals, our DFT code's and VASP's mean charges of an element differed by 0.01 e in the median, and by about 0.3 e at most, in perchlorates, where our DFT code's match a calculation with all the electrons."}, "notes": ["A Bader charge is not an oxidation state: in a salt it's usually smaller, and in an alloy it also counts how the atoms share the space.", "Our own script averages the atoms' charges, and gives any maximum of the density on a bond between two like atoms of a non-metal or metalloid to those atoms.", "Electrons between the atoms, as in an electride, count as an atom's unless the density has a maximum there."], "structure": {"cell": {"a": 7.147, "b": 4.125, "c": 7.319, "beta": 109.04}, "sites": [["Sr", "1a", 0, 0, 0], ["Sr", "1e", 0.5, 0.5, 0], ["Y", "1f", 0, 0.5, 0.5], ["Sc", "1g", 0.5, 0, 0.5], ["Se", "2m", 0.2491, 0, 0.7271], ["Se", "2n", 0.266, 0.5, 0.2776]], "relaxed_in": "r²SCAN+rVV10", "starting_structure": "a calculated one from the Alexandria database"}, "values": {"mean_charges_e": {"Sr": 1.4, "Y": 1.79, "Sc": 1.63, "Se": -1.56}, "mean_basin_volumes_Å3": {"Sr": 18.9, "Y": 15.9, "Sc": 12.4, "Se": 34.5}}, "ground_state": {"method": "r²SCAN+rVV10", "program": "our DFT code", "energy_above_hull_meV_per_atom": 57, "magnetic_order": "none"}, "run_times": {"this_property": ["Our DFT code, r²SCAN+rVV10 single point with Bader charges (8 atoms, 420 k-points): 18 s on 16 vCPUs (AMD EPYC)."]}}